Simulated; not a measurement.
{"formula": "Ir2InB2", "space_group": "I4/mmm", "property": "Bader charges", "method": {"name": "r²SCAN, with Bader's analysis of the density", "program": "our DFT code", "known_error": "In our tests on over 100 crystals, our DFT code's and VASP's mean charges of an element differed by 0.01 e in the median, and by about 0.3 e at most, in perchlorates, where our DFT code's match a calculation with all the electrons."}, "notes": ["A Bader charge is not an oxidation state: in a salt it's usually smaller, and in an alloy it also counts how the atoms share the space.", "Our own script averages the atoms' charges, and gives any maximum of the density on a bond between two like atoms of a non-metal or metalloid to those atoms.", "Electrons between the atoms, as in an electride, count as an atom's unless the density has a maximum there.", "The values leave out spin–orbit coupling."], "values": {"mean_charges_e": {"Ir": -0.7, "In": 0.55, "B": 0.43}, "mean_basin_volumes_Å3": {"Ir": 17.9, "In": 16.0, "B": 5.7}}, "structure": {"cell": {"a": 2.945, "c": 14.547}, "sites": [["Ir", "4e", 0, 0, 0.3563], ["In", "2a", 0, 0, 0], ["B", "4d", 0, 0.5, 0.25]], "relaxed_in": "r²SCAN", "starting_structure": "a calculated one, made by putting other elements into a structure from the Materials Project or the Crystallography Open Database and relaxing it with the learned potential PET-OMat"}, "ground_state": {"method": "r²SCAN", "program": "our DFT code", "energy_above_hull_meV_per_atom": 13, "magnetic_order": "none"}, "run_times": {"this_property": ["Our DFT code, r²SCAN single point with Bader charges (5 atoms, 1,600 k-points): 13 s on 4 vCPUs (AMD EPYC)."]}}